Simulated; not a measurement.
{"formula": "Li2AgGeF8", "space_group": "Cmmm", "property": "refractive index and optical absorption", "method": {"name": "r²SCAN by independent particles, moved to HSE06's gap, without excitons, local fields, phonons or spin–orbit coupling", "program": "dft", "known_error": "We have no test on magnets, and in our tests on 54 other crystals with direct gaps over 1.2 eV, it missed the refractive index measured below the gap by 3% on average."}, "notes": ["The onsets share the error of HSE06's gap. We have no test on such magnets, and in our tests on 44 magnetic insulators of 3d metals HSE06 missed the measured gap by 0.7 eV on average.", "The remaining notes are on the crystal's structure and ground state.", "r²SCAN can choose the wrong magnetic order, or give one to a crystal that really has none."], "caution": "Some of these results are doubtful; see the notes after them.", "structure": {"cell": {"a": 6.459, "b": 6.474, "c": 6.549}, "sites": [["Li", "4k", 0, 0, 0.2444], ["Ag", "2b", 0.5, 0, 0], ["Ge", "2c", 0.5, 0, 0.5], ["F", "4g", 0.1877, 0, 0], ["F", "4h", 0.2235, 0, 0.5], ["F", "8n", 0, 0.3049, 0.3009]], "relaxed_in": "r²SCAN", "starting_structure": "a calculated one from the Alexandria database"}, "values": {"refractive_index_at_long_wavelengths": 1.58, "electronic_permittivity": 2.51, "refractive_index_at_589_nm": 1.65, "refractive_index_at_589_nm_by_polarisation": {"along a": 1.95, "along b": 1.47, "along c": 1.52}, "birefringence_at_long_wavelengths": 0.317, "birefringence_at_589_nm": 0.483, "abbe_number": 6.6, "onset_of_direct_absorption_at_1_per_μm_eV": 3.08, "onset_above_band_gap_eV": 0.02, "onset_of_direct_absorption_at_10_per_μm_eV": 3.08, "direct_absorption_at_589_nm_per_μm": 0, "efficiency_of_an_ideal_solar_cell_0.5_μm_thick_by_direct_absorption_percent": 1.7}, "ground_state": {"method": "r²SCAN", "program": "dft", "energy_above_hull_meV_per_atom": 44, "magnetic_order": "antiferromagnetic"}, "notes_on_the_results": {"notes": ["Every transition is moved up by 1.74 eV, which makes the least direct gap 3.08 eV, as in HSE06. That is also its band gap, to within 0.02 eV.", "The transition across r²SCAN's least direct gap is weak: its Kane energy 2|p|²/m is 0.31 eV, as a mean over polarisations (0.86 along a, 0.00 along b and 0.06 along c). No transition at that point up to 3.0 eV higher has a mean Kane energy of 1 eV. But absorption is strong just above that gap, so the transition across the least direct gap doesn't describe the edge.", "Some polarisation reaches 1 per μm at 3.08 eV, and each has done so by 4.02 eV. But they don't all reach it at once until 5.01 eV. By axis, it is first reached at 3.08 eV along a, 3.85 eV along b and 3.08 eV along c.", "Up to 10 eV, the mean ε₂, smoothed by 0.1 eV, has peaks of 4.3 at 3.1 eV, 2.0 at 5.2 eV and 0.86 at 6.8 eV.", "The mean indices, the absorption, its onsets and the efficiency are from n and k averaged over the three principal polarisations, whose permittivities are the eigenvalues of the complex tensor. The electronic permittivity is the mean of those eigenvalues in the static limit, and so needn't be the mean index squared.", "Sunlight (AM1.5G) offers 1.5 mA/cm² above the band gap of 3.06 eV, of which a film 500 nm thick on a mirror, with no reflection at its front, absorbs 0.7. With only the radiative loss of a perfect absorber with that gap, a film's efficiency would be 1.7%. That is as uncertain as the absorption near the edge.", "At photon energies where a polarisation has a negative ε₁ and an ε₂ under 0.05, it reflects light and hardly absorbs it, so its k counts as zero in the absorption, the onsets and the efficiency. That holds for a uniform film, and for these smeared lines, which have no far tails. Lines with tails could absorb much of that light, and so could a film of very fine grains, unless all three ε₁ are negative. Counting that k would raise the efficiency from 1.7 to 2.6%.", "The shift exceeds the gap that it corrects, so the strength of the absorption near the edge is uncertain. Where that absorption is strong, the index is uncertain too, even at long wavelengths. In a magnet one shift for all transitions is crude, and those within an ion's own shell, which colour many such crystals, are missing.", "The order of its spins splits polarisations that the given structure makes alike, so the spread of the onsets is unsure, and the birefringence may owe something to that order.", "The remaining notes are on the crystal's structure and ground state.", "Without a U, the gap in r²SCAN of a compound with moments on an open d shell can be several times too narrow."]}, "run_times": {"this_property": ["HSE06 single point with band energies (24 atoms, 30 k-points, bands at 9 k-points, spin-polarised): 32 s on 16 vCPUs (Intel Xeon).", "r²SCAN single point with independent-particle optics (24 atoms, 128 k-points, 159 bands, k·p interpolation between the k-points, spin-polarised): 86 s on 16 vCPUs (Intel Xeon).", "r²SCAN single point with independent-particle optics (24 atoms, 128 k-points, 1 k-point for the optics, 30 empty bands, spin-polarised): 41 s on 16 vCPUs (Intel Xeon).", "Together these used 42 vCPU-minutes."]}}